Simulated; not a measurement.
{"what": "The passage of one Hf atom through monolayer h-BN with a four-atom hole (one N and its three neighbours) whose 6 rim atoms each carry one H.", "series": ["Metals through monolayer h-BN with a four-atom hole (one N and its three neighbours) whose 6 rim atoms each carry one H (the metal changes)", "Hf through openings in monolayer h-BN (the opening changes)"], "method": "Plane-wave PAW DFT in our DFT code, with a smooth cutoff about 510 eV, Gaussian smearing of 0.01 eV, a dipole correction and a search for lower electronic states at each minimum and top. Structures, and every value that names no other method, are from r²SCAN+rVV10 on Γ alone, at its own lattice constant. The values of HSE06+rVV10, rev-vdW-DF2, RPBE are single points at those structures, and not their own minima or saddles. HSE06's rVV10 has our DFT code's own fitted damping. RPBE has no dispersion. The periodic cell is neutral, with one guest, and the sheet free-standing, with no substrate, metal film or field. Energies are static, with no zero-point or thermal terms, and with collinear spin and no spin–orbit coupling.", "search": "The learned potential PET-MAD-S 1.6 proposed the structures: it dropped the atom on up to ten spots of each face (or of one, where they're alike) and put it at 16 random places in the sheet, all within 3.1 Å of the defect's middle, and relaxed 6 ways through, of which 3 had their minima relaxed in DFT. The minima and tops given here were then relaxed in r²SCAN+rVV10, with every atom free and the cell fixed, the tops by a climbing elastic band. The atom was also dropped into the widest channel in r²SCAN+rVV10 itself. The path is the lowest over all those hops, which may be joined through copies by symmetry. Hops that looked far lower than the highest weren't climbed. No path was tried on which the atom stays behind in place of one of the sheet's, so a lower route may exist.", "lab_check": "The barriers are unchecked, as we found no measured one for a metal's passage through a known opening. Against related measurements, mostly on supported sheets or bulk crystals, r²SCAN+rVV10 missed two of our marks. Taking a top under the free atom's energy plus 0.3 eV as passable, it gave 4 of 5 reported outcomes (3 of them inferred with DFT's help), but not the only one that was blocked, Au at bilayer silica. For K on graphene it gave a binding 46% (0.46 eV) stronger, and a height just over 7% lower, than those on graphite, against marks of 25% and 7%. It met our marks on 6 bond lengths in graphene's holes (1.2% off on average; 4 are EXAFS fits of N-doped carbon powders) and on adatoms' sites and magnetism (5 of 6 right, but not Co's site).", "known_errors": "The search can miss a lower path or minimum. A second one, with other random starts and twice the effort, moved 5 of 58 random cases' barriers by over 0.1 eV: one down by 0.4 eV (53%), and four up by 8 to 14%. Another learned potential led DFT to a barrier over 0.1 eV lower in 2 of 27 (by 4 to 5%), and to such a deeper minimum in 1 of 28 (by 7% of its binding). Cells about twice as large moved 10 barriers by 0.05 eV on average (1.5% of their mean, but 45% of the smallest), and their binding energies by up to 7%, though the cases that depend most on the k-mesh weren't among them. In 4 cases VASP, on the same structures, differed by up to 0.02 eV in the barrier (at most 8%) and up to 0.13 eV in the binding energy (29% of that one).", "definitions": "A minimum counts if the guest has pulled none of the sheet's atoms from its place and lies within 3.9 Å of the defect's axis, or else only where no other was found. A landing is the lowest such one that an atom dropped from that side relaxed into, which can lie within the sheet, or at which the proposed paths stopped at over 0.5 Å from the middle on that side, if the way from there has the same top. A barrier is the path's top over that landing, so it leaves out the energy to get away again afterwards. The binding energy is the free atom's and the empty sheet's, less that of the deepest minimum that counts, which needn't lie on the path. A height is over the sheet's middle plane, as that lies about the atom. The solid metal is hcp Hf.", "empty_sheet": {"cell": "B33N35H6", "unstrained_lattice_constant_A": 2.499, "faces_are_alike": true, "widest_straight_channel_radius_to_the_nuclei_A": 1.78, "buckling_A": 1.79, "cell_moment_muB": {"r²SCAN+rVV10": 0.0, "HSE06+rVV10": 0.0, "rev-vdW-DF2": 0.0, "RPBE": 0.0}, "highest_filled_and_lowest_empty_level_from_the_upper_vacuum_eV": {"r²SCAN+rVV10": [-5.99, -0.99], "HSE06+rVV10": [-6.55, -1.15]}, "about": "This is the lowest form that was found from starts near the plain cut. One whose atoms have hopped to other sites could be lower.", "largest_move_as_the_opening_relaxed_A": 1.51}, "free_atom_moment_muB": {"r²SCAN+rVV10": 2.0, "HSE06+rVV10": 2.0, "rev-vdW-DF2": 2.0, "RPBE": 2.0}, "outcome": "A trap lies on the path, out of which the atom has to climb about 3.4 eV in r²SCAN+rVV10, more than the barrier from above.", "energies": {"barrier_from_above_eV": {"r²SCAN+rVV10": 1.09, "HSE06+rVV10": 1.33, "rev-vdW-DF2": 1.11, "RPBE": 1.33}, "binding_energy_eV": {"r²SCAN+rVV10": 0.97, "HSE06+rVV10": 0.89, "rev-vdW-DF2": 0.9, "RPBE": 0.26}, "top_over_the_free_atom_eV": {"r²SCAN+rVV10": 0.12, "HSE06+rVV10": 0.44, "rev-vdW-DF2": 0.21, "RPBE": 1.06}, "deepest_minimum_over_the_solid_metal_eV": {"r²SCAN+rVV10": 5.71}, "top_over_the_solid_metal_eV": {"r²SCAN+rVV10": 6.81}, "deepest_minimum_over_an_adatom_on_the_perfect_sheet_eV": {"r²SCAN+rVV10": -0.11, "HSE06+rVV10": -0.11, "rev-vdW-DF2": -0.13, "RPBE": -0.14}, "top_over_an_adatom_on_the_perfect_sheet_eV": {"r²SCAN+rVV10": 0.98, "HSE06+rVV10": 1.22, "rev-vdW-DF2": 0.98, "RPBE": 1.19}}, "agreement": {"barrier_from_above": "The 4 functionals span 0.24 eV (22% of r²SCAN+rVV10's value), and agree on the sign.", "binding_energy": "The 4 functionals span 0.71 eV (73% of r²SCAN+rVV10's value), and agree on the sign.", "top_over_the_free_atom": "The 4 functionals span 0.94 eV (783% of r²SCAN+rVV10's value), and agree on the sign."}, "landing_from_above": {"height_A": 2.09, "nearest_neighbours_A": {"N": [2.46, 2.54, 2.62], "B": [2.53, 2.59, 2.6]}, "guest_hirshfeld_moment_muB": 1.3, "guest_bader_charge_e": 0.39, "largest_move_of_a_sheet_atom_A": 0.28, "cell_moment_muB": {"r²SCAN+rVV10": 2.0, "HSE06+rVV10": 2.0, "rev-vdW-DF2": 2.0, "RPBE": 2.0}, "highest_filled_and_lowest_empty_level_from_the_upper_vacuum_eV": {"r²SCAN+rVV10": [-3.83, -2.37], "HSE06+rVV10": [-4.04, -2.13]}}, "top_of_the_path": {"height_A": 0.22, "nearest_neighbours_A": {"H": [1.99], "N": [2.26, 2.29, 2.6], "B": [2.74]}, "guest_hirshfeld_moment_muB": 1.31, "guest_bader_charge_e": 0.75, "largest_move_of_a_sheet_atom_A": 1.64, "cell_moment_muB": {"r²SCAN+rVV10": 2.0, "HSE06+rVV10": 2.0, "rev-vdW-DF2": 2.0, "RPBE": 2.0}, "highest_filled_and_lowest_empty_level_from_the_upper_vacuum_eV": {"r²SCAN+rVV10": [-2.87, -1.52], "HSE06+rVV10": [-3.16, -1.42]}, "energy_of_bending_the_sheet_alone_eV": 2.11}, "lower_minimum_with_an_atom_of_the_sheet_out_of_its_place": {"under_the_deepest_that_counts_eV": 5.03, "height_A": 1.34, "from_the_axis_A": 1.42, "nearest_neighbours_A": {"H": [1.85, 1.87], "N": [1.98, 1.98]}, "sheet_bonds_opened": ["H–N from 1.01 to 3.21 Å", "H–N from 1.01 to 3.12 Å"]}, "path": {"about": "From above to below, in r²SCAN+rVV10. Energies count from the landing from above, and the images' include the smearing's entropy.", "steps": [{"minimum_eV": 0.0, "height_A": 2.09, "nearest_neighbours_A": {"N": [2.46, 2.54, 2.62], "B": [2.53, 2.59, 2.6]}}, {"hop": "climbed", "top_eV": 0.3, "images_height_A": [2.09, 2.2, 2.13, 2.11, 2.07, 1.77], "images_eV": [0.0, 0.19, 0.27, 0.27, 0.3, 0.26], "images_cell_moment_muB": [2.0, 2.0, 2.0, 2.0, 2.0, 2.0]}, {"minimum_eV": 0.26, "height_A": 1.77, "nearest_neighbours_A": {"N": [2.34, 2.49], "B": [2.67, 2.74]}}, {"hop": "climbed", "top_eV": 0.96, "images_height_A": [1.77, 1.54, 0.95, 0.4, 0.23], "images_eV": [0.26, 0.32, 0.71, 0.96, 0.93], "images_cell_moment_muB": [2.0, 2.0, 2.0, 2.0, 2.0]}, {"minimum_eV": 0.93, "height_A": 0.23, "nearest_neighbours_A": {"N": [2.3, 2.3]}}, {"hop": "climbed", "top_eV": 1.09, "images_height_A": [0.23, 1.66, 1.76, 0.22, -0.23], "images_eV": [0.93, 0.78, -2.16, 1.09, 0.93], "images_cell_moment_muB": [2.0, 2.0, 2.0, 2.0, 2.0], "its_dips_relaxed": [{"minimum_eV": -2.29, "height_A": 1.79, "nearest_neighbours_A": {"H": [1.88], "N": [2.04, 2.32], "B": [2.57, 2.78]}}]}, {"minimum_eV": 0.93, "height_A": -0.23, "nearest_neighbours_A": {"N": [2.3, 2.3]}}, {"hop": "climbed", "top_eV": 0.96, "images_height_A": [-0.23, -0.5, -1.36, -1.72, -1.77], "images_eV": [0.93, 0.96, 0.37, 0.06, 0.26], "images_cell_moment_muB": [2.0, 2.0, 2.0, 2.0, 2.0], "its_dips_relaxed": [{"minimum_eV": 0.06, "height_A": -1.71, "nearest_neighbours_A": {"N": [2.34, 2.34], "B": [2.56, 2.56]}}]}, {"minimum_eV": 0.26, "height_A": -1.77, "nearest_neighbours_A": {"N": [2.34, 2.49], "B": [2.67, 2.74]}}, {"hop": "a copy of another by symmetry", "top_eV": 0.3, "images_height_A": [-1.77, -2.07, -2.11, -2.13, -2.2, -2.09], "images_eV": [0.26, 0.3, 0.27, 0.27, 0.19, 0.0], "images_cell_moment_muB": [2.0, 2.0, 2.0, 2.0, 2.0, 2.0]}, {"minimum_eV": 0.0, "height_A": -2.09, "nearest_neighbours_A": {"N": [2.46, 2.54, 2.62], "B": [2.53, 2.59, 2.6]}}], "crosses_this_far_from_the_axis_A": 0.5, "higher_paths_tops_eV": [1.22, 1.46]}, "structures": {"about": "Cartesian positions in Å, from r²SCAN+rVV10, of the guest and of 24 of the sheet's atoms about its way.", "cell": [[14.996, 0.0, 0.0], [-7.498, 12.987, 0.0], [0.0, 0.0, 14.0]], "empty": ["B -2.49 2.89 -0.25", "N -1.26 2.27 -0.64", "B 1.25 -3.62 0.19", "N 1.32 -2.20 0.01", "N 2.57 -0.04 -0.01", "B 0.00 2.96 -0.64", "N 1.26 2.33 -0.90", "N 0.00 4.36 -0.31", "B 2.54 -1.47 0.00", "B 3.76 0.72 -0.18", "B 2.51 2.92 -0.52", "N -3.78 -2.18 0.30", "B -3.75 0.71 0.24", "N -2.59 -0.04 0.63", "N -3.72 2.15 -0.01", "B -1.27 -3.64 0.52", "B -2.57 -1.48 0.64", "N -1.39 -2.25 0.89", "H -0.58 -1.79 1.28", "H -1.76 0.47 0.88", "H -1.28 1.29 -0.89", "H 1.27 1.40 -1.28", "H 1.71 0.46 0.17", "H 0.46 -1.71 -0.17"], "landing_from_above": ["Hf -0.84 3.34 1.74", "B -2.50 2.86 -0.11", "N -1.23 2.25 -0.53", "B 1.25 -3.61 0.23", "N 1.32 -2.19 0.09", "N 2.56 -0.03 0.00", "B 0.04 2.93 -0.67", "N 1.29 2.33 -1.00", "N 0.01 4.35 -0.34", "B 2.53 -1.45 0.03", "B 3.76 0.73 -0.20", "B 2.53 2.92 -0.58", "N -3.78 -2.19 0.28", "B -3.77 0.70 0.29", "N -2.62 -0.05 0.71", "N -3.74 2.13 0.05", "B -1.28 -3.64 0.55", "B -2.58 -1.49 0.68", "N -1.41 -2.26 0.96", "H -0.62 -1.81 1.39", "H -1.84 0.45 1.12", "H -1.24 1.25 -0.62", "H 1.30 1.37 -1.32", "H 1.72 0.47 0.24", "H 0.45 -1.69 -0.04"], "top_of_the_path": ["Hf -0.33 0.37 0.18", "B -2.51 2.89 -0.38", "N -1.25 2.22 -0.79", "B 1.29 -3.62 0.58", "N 1.46 -2.23 0.90", "N 2.62 -0.05 0.53", "B 0.01 2.96 -0.64", "N 1.25 2.24 -0.71", "N 0.00 4.35 -0.34", "B 2.61 -1.48 0.52", "B 3.76 0.71 0.09", "B 2.51 2.88 -0.32", "N -3.78 -2.19 -0.03", "B -3.75 0.71 -0.06", "N -2.55 -0.02 0.32", "N -3.73 2.15 -0.22", "B -1.28 -3.61 0.52", "B -2.60 -1.48 0.35", "N -1.43 -2.20 0.76", "H -0.85 -1.67 1.43", "H -2.00 0.39 1.26", "H -1.33 1.61 -1.62", "H 1.31 1.37 -1.27", "H 1.90 0.43 1.10", "H 0.78 -1.70 1.44"]}, "run_times": ["relaxation with r²SCAN+rVV10 in our DFT code (2 atoms): 4 s on 8 vCPUs (AMD EPYC).", "starting structures, relaxed by the learned potential PET-MAD-S 1.6 (74 atoms): 88 s on 4 vCPUs (AMD EPYC).", "r²SCAN+rVV10 relaxations in our DFT code, with searches for lower electronic states, 23 runs (74 to 75 atoms): 35 to 570 s each on 16 vCPUs (AMD EPYC, AMD EPYC 9755, Intel Xeon).", "a search for resting places and paths, by the learned potential PET-MAD-S 1.6 (75 atoms): 984 s on 8 vCPUs (Intel Xeon).", "r²SCAN+rVV10 climbing elastic band in our DFT code, with a search for lower electronic states at its top, 6 runs (75 atoms): 730 to 4,421 s each on 16 vCPUs (AMD EPYC, Intel Xeon).", "single points in our DFT code, with searches for lower electronic states, by r²SCAN+rVV10, rev-vdW-DF2, RPBE, 4 runs (1 to 75 atoms): 43 to 315 s each on 16 vCPUs (AMD EPYC, AMD EPYC 9755).", "HSE06+rVV10 single point in our DFT code, started from r²SCAN+rVV10's, with searches for lower electronic states, 2 runs (75 atoms): 28 to 30 s each on one H100.", "single points in our DFT code, with searches for lower electronic states, by r²SCAN+rVV10 (74 atoms): 30 s on 16 vCPUs (AMD EPYC).", "HSE06+rVV10 single point in our DFT code, started from r²SCAN+rVV10's, with searches for lower electronic states, 2 runs (1 to 74 atoms): 15 to 24 s each on one H200.", "r²SCAN+rVV10 relaxation of the solid metal in our DFT code (2 atoms): 15 s on 8 vCPUs (AMD EPYC)."]}